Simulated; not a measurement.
{"formula": "InGeSbO6", "space_group": "P4_2nm", "property": "surface energy and band edges", "of": {"face": "(1 1 0)", "termination": "2 O, with O at 0.15 Å beneath it as cut"}, "method": {"name": "r²SCAN on a slab, with HSE06 for the band edges that are marked so", "program": "dft", "known_error": "In our tests on ten faces, ionisation energies were on average 0.4 eV off in HSE06 and 0.8 in r²SCAN, and up to 1.1 and 1.7 too low (MgO), and seven faces' affinities 0.3 and 0.4 eV off on average, and up to 0.9 and 1.2; the surface energy is untested."}, "notes": ["The band edges are the crystal's own, and leave out the face's states in the gap.", "The cut breaks 3.3 Ge–O (1.92 Å), 3.3 In–O (2.11 Å) and 3.3 Sb–O (2.00 Å) bonds per nm², for the two new faces together.", "The slab is bare and stoichiometric. A learned potential (PET-OMat) chose its cut and starting positions, from which r²SCAN relaxed it, with its middle held. A reconstruction may have been missed.", "The values leave out spin–orbit coupling.", "The remaining notes are on the crystal's structure and ground state.", "The gap of an oxide of Zn, Cd, In or tetravalent Sn in r²SCAN is often half the real one."], "caution": "Some of these results are doubtful; see the notes after them.", "values": {"surface_energy_J_per_m2": 1.18, "ionisation_energy_eV": 8.03, "electron_affinity_eV": 6.51, "ionisation_energy_hse06_eV": 8.97, "electron_affinity_hse06_eV": 6.33, "gap_at_face_eV": 0.9, "filled_surface_states_above_valence_top_eV": 0.63, "tensile_surface_stress_averaged_over_directions_N_per_m": 0.5, "outer_atoms_move_out_from_slab_middle_A": {"O": 0.03}}, "structure": {"cell": {"a": 4.662, "c": 9.251}, "sites": [["In", "2a", 0, 0, 0], ["Ge", "2a", 0, 0, 0.332], ["Sb", "2a", 0, 0, 0.667], ["O", "4c", 0.1801, 0.1801, 0.4937], ["O", "4c", 0.1976, 0.1976, 0.1817], ["O", "4c", 0.2089, 0.2089, 0.8224]], "relaxed_in": "r²SCAN", "starting_structure": "a calculated one from the Alexandria database", "slab": {"atoms": 108, "thickness_A": 19.8, "surface_cell": {"a": 6.59, "b": 9.25, "gamma": 90.0}}}, "ground_state": {"method": "r²SCAN", "program": "dft", "energy_above_hull_meV_per_atom": 46, "magnetic_order": "none"}, "notes_on_the_results": {"notes": ["The surface stress isn't converged with thickness: a thinner slab gives 1.1 N/m."]}, "run_times": {"this_property": ["The learned potential PET-OMat, first guess at the structure, which DFT may not use (18 atoms): 11 s on 4 vCPUs (AMD EPYC).", "The learned potential PET-OMat, screening and relaxations of candidate slabs, 4 runs (at most 128 atoms): from 70 s (1 face) to 6.1 min (13 faces) on 16 vCPUs, summing to 12 min.", "r²SCAN relaxation in a fixed cell, 4 runs (cell with vacuum): from 18 s (54 atoms, 8 k-points, 6 steps) to 2.1 min (90 atoms, 8 k-points, 5 steps) on 16 vCPUs, summing to 3.9 min.", "r²SCAN single point, 11 runs: from 12 s (72 atoms, 6 k-points, cell with vacuum) to 29 min (144 atoms, 36 k-points, cell with vacuum) on 16 vCPUs, summing to 44 min.", "r²SCAN single point, 6 runs: from 7 s (18 atoms, 96 k-points) to 88 s (18 atoms, 220 k-points) on 4 vCPUs, summing to 4.3 min.", "r²SCAN single point with band energies, 2 runs (cell with vacuum): 1.9 min (108 atoms, 20 k-points, bands at 14 k-points) and 3.3 min (90 atoms, 15 k-points, bands at 22 k-points) on 16 vCPUs.", "r²SCAN single point with band energies (18 atoms, 75 k-points, bands at 1 k-point): 17 s on 4 vCPUs (Intel Xeon).", "HSE06 single point, 3 runs: from 25 s (18 atoms, 75 k-points) to 98 s (72 atoms, 6 k-points, cell with vacuum) on 16 vCPUs, summing to 3.3 min.", "Together these used 19 vCPU-hours.", "These runs were for 4 cuts of its faces together."]}}